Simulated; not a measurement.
{"formula": "Y3AlSe6", "space_group": "Cmc2_1", "property": "Bader charges", "method": {"name": "r²SCAN+rVV10, with Bader's analysis of the density", "program": "our DFT code", "known_error": "In our tests on over 100 crystals, our DFT code's and VASP's mean charges of an element differed by 0.01 e in the median, and by about 0.3 e at most, in perchlorates, where our DFT code's match a calculation with all the electrons."}, "notes": ["Sites are numbered by element in the order of the structure's list, and are given only where an element's atoms differ by 0.05 e or more.", "A Bader charge is not an oxidation state: in a salt it's usually smaller, and in an alloy it also counts how the atoms share the space.", "Our own script averages the atoms' charges, and gives any maximum of the density on a bond between two like atoms of a non-metal or metalloid to those atoms.", "The remaining notes are on the crystal's structure and ground state.", "The gap in r²SCAN+rVV10 is typically 20 to 30% too narrow, by our tests."], "structure": {"cell": {"a": 11.152, "b": 13.795, "c": 6.698}, "sites": [["Y", "4a", 0, 0.0969, 0], ["Y", "8b", 0.183, 0.4014, 0.0986], ["Al", "4a", 0, 0.2973, 0.6368], ["Se", "4a", 0, 0.2813, 0.2836], ["Se", "4a", 0, 0.4585, 0.7785], ["Se", "8b", 0.1633, 0.0344, 0.2978], ["Se", "8b", 0.1668, 0.2321, 0.813]], "relaxed_in": "r²SCAN+rVV10", "starting_structure": "a calculated one from the Alexandria database"}, "values": {"mean_charges_e": {"Y": 1.97, "Al": 2.23, "Se": -1.36}, "charges_of_unlike_sites_e": {"Se1": -1.4, "Se2": -1.42, "Se3": -1.28, "Se4": -1.39}, "mean_basin_volumes_Å3": {"Y": 15.4, "Al": 6.3, "Se": 34.2}}, "ground_state": {"method": "r²SCAN+rVV10", "program": "our DFT code", "energy_above_hull_meV_per_atom": 2, "magnetic_order": "none"}, "run_times": {"this_property": ["Our DFT code, r²SCAN+rVV10 single point with Bader charges (20 atoms, 90 k-points): 36 s on 16 vCPUs (AMD EPYC)."]}}